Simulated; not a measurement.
{"formula": "HoPtGe", "space_group": "Pnma", "property": "Bader charges", "method": {"name": "r²SCAN, with Bader's analysis of the density", "program": "our DFT code", "known_error": "In our tests on ten compounds of lanthanides with 4f in the core, our DFT code's charge on the lanthanide was 0.03 to 0.08 e higher than VASP's, and no other element's differed by more."}, "notes": ["A Bader charge is not an oxidation state: in a salt it's usually smaller, and in an alloy it also counts how the atoms share the space.", "Our own script averages the atoms' charges, and gives any maximum of the density on a bond between two like atoms of a non-metal or metalloid to those atoms.", "Electrons between the atoms, as in an electride, count as an atom's unless the density has a maximum there.", "The values leave out spin–orbit coupling.", "The remaining notes are on the crystal's structure and ground state.", "A real form can lie above another if it is made at high pressure or temperature. DFT can also misrank two forms, as r²SCAN puts rutile above anatase, and hcp Co above bcc.", "Ho is calculated as trivalent, with its 4f electrons held in the core, so their moment and levels are left out. Its PAW file is pslibrary's, regenerated with an added f projector that was set by agreement with VASP.", "The ground state's values with spin–orbit coupling are our DFT code's without it, plus the changes that VASP finds in r²SCAN, since our DFT code can't add it with our PAW files that hold 4f electrons in the core."], "caution": "The crystal's structure or ground state is in some doubt; see the notes after the results.", "structure": {"cell": {"a": 6.981, "b": 4.335, "c": 7.551}, "sites": [["Ho", "4c", 0.0034, 0.25, 0.2044], ["Pt", "4c", 0.2949, 0.25, 0.9164], ["Ge", "4c", 0.1899, 0.25, 0.5893]], "relaxed_in": "r²SCAN", "starting_structure": "a calculated one from the Materials Project"}, "values": {"mean_charges_e": {"Ho": 1.69, "Pt": -1.5, "Ge": -0.19}, "mean_basin_volumes_Å3": {"Ho": 15.3, "Pt": 24.3, "Ge": 17.5}}, "ground_state": {"method": "r²SCAN", "program": "our DFT code", "energy_above_hull_meV_per_atom": 6, "magnetic_order_without_4f_moments": "none"}, "notes_on_the_results": {"notes": ["The remaining notes are on the crystal's structure and ground state.", "The crystal lies 6 meV per atom above another structure of this formula, one built by analogy with a form of HoPdGe, in space group Pmmn."]}, "run_times": {"this_property": ["Our DFT code, r²SCAN single point with Bader charges (12 atoms, 400 k-points): 15 s on 16 vCPUs (AMD EPYC)."]}}